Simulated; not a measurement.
{"series": "Ge on Al's site in AlSb, at each charge, as a scatterer of heat", "what_changes": "the charge", "about": "These values are gathered from the members' own records, and the series may have further members that aren't given here. A pair of members is compared in the methods that have both. The methods disagree on it if two put it in opposite orders, each by more than any stated margin, and it's otherwise too close to tell if one is within that margin. Signs are counted likewise. A percentage is null where the mean size is within the margin. Agreement between methods doesn't show that they're right.", "quantities": [{"quantity": "the thermal resistivity that 1e20 defects per cm³ add at 300 K, in m K/kW", "methods_and_checks": ["Each value is from VASP's force constants in that method, our T-matrix for one defect, and phono3py's Boltzmann equation, with our own sum over the three lowest branches. HSE06 and PBEsol take part of their force constants from r²SCAN, so the three aren't independent. Scattering by free carriers is left out, and for dopants that give them the measured added resistivity is typically four times r²SCAN's. For other impurities r²SCAN's is typically off by a factor of 1.6, either way. Both missed our pass mark of 1.5. Defects nearly always lower the conductivity, so the tally of signs says little here."]}, {"quantity": "the fall in the conductivity, as a mean over directions, at 300 K with 1e20 defects per cm³, in per cent", "methods_and_checks": ["Each value is from VASP's force constants in that method, our T-matrix for one defect, and phono3py's Boltzmann equation, with our own sum over the three lowest branches. HSE06 and PBEsol take part of their force constants from r²SCAN, so the three aren't independent. Scattering by free carriers is left out, and for dopants that give them the measured added resistivity is typically four times r²SCAN's. For other impurities r²SCAN's is typically off by a factor of 1.6, either way. Both missed our pass mark of 1.5. Defects nearly always lower the conductivity, so the tally of signs says little here."]}, {"quantity": "the guest's mean stiffness against being moved alone, as a change in per cent from that of the atom that it replaces", "methods_and_checks": ["Each value is from VASP's force constants in that method, our T-matrix for one defect, and phono3py's Boltzmann equation, with our own sum over the three lowest branches. HSE06 and PBEsol take part of their force constants from r²SCAN, so the three aren't independent. Scattering by free carriers is left out, and for dopants that give them the measured added resistivity is typically four times r²SCAN's. For other impurities r²SCAN's is typically off by a factor of 1.6, either way. Both missed our pass mark of 1.5."]}]}